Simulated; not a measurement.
{"formula": "AgGa5", "space_group": "Cmmm", "property": "Bader charges", "method": {"name": "r²SCAN, with Bader's analysis of the density", "program": "our DFT code", "known_error": "In our tests on over 100 crystals, our DFT code's and VASP's mean charges of an element differed by 0.01 e in the median, and by about 0.3 e at most, in perchlorates, where our DFT code's match a calculation with all the electrons."}, "notes": ["A Bader charge is not an oxidation state: in a salt it's usually smaller, and in an alloy it also counts how the atoms share the space.", "Our own script averages the atoms' charges, and gives any maximum of the density on a bond between two like atoms of a non-metal or metalloid to those atoms.", "Electrons between the atoms, as in an electride, count as an atom's unless the density has a maximum there."], "caution": "The crystal's structure or ground state is in some doubt; see the notes after the results.", "values": {"mean_charges_e": {"Ag": -0.22, "Ga": 0.04}, "mean_basin_volumes_Å3": {"Ag": 18.7, "Ga": 17.4}}, "structure": {"cell": {"a": 4.067, "b": 12.292, "c": 4.224}, "sites": [["Ag", "2a", 0, 0, 0], ["Ga", "2c", 0.5, 0, 0.5], ["Ga", "4i", 0, 0.3351, 0], ["Ga", "4j", 0, 0.1655, 0.5]], "relaxed_in": "r²SCAN", "starting_structure": "a calculated one from the Alexandria database"}, "ground_state": {"method": "r²SCAN", "program": "our DFT code", "energy_above_hull_meV_per_atom": 137, "magnetic_order": "none"}, "notes_on_the_results": {"notes": ["The remaining notes are on the crystal's structure and ground state.", "Another structure of this formula, one from Alexandria in space group P4/mmm, lies 10 meV per atom below the crystal."]}, "run_times": {"this_property": ["Our DFT code, r²SCAN single point with Bader charges (6 atoms, 768 k-points): 28 s on 4 vCPUs (Intel Xeon)."]}}